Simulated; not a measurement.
{"formula": "Mn5Pd6Ge", "space_group": "C2/m", "property": "orbital make-up of the electronic states", "method": {"name": "r²SCAN, with Löwdin's projections of the states", "program": "our DFT code", "known_error": "In our tests on 61 crystals, our DFT code and VASP agreed within 0.05 eV on a centre and 1 point on a share nine times in ten, but another choice of orbitals often changes a share by 10 to 60% of itself, and typically moves a centre by 0.1 eV, or by 0.3 for an early metal's d and 0.7 for a metal's p."}, "notes": ["Our DFT code projects the states on free atoms' orbitals, made orthogonal by Löwdin's method, and our own script averages over energy, so counts and shares are approximate.", "A shell's centre is the mean energy of the middle 80% of its filled states, over all its element's atoms, and its marks are the means around their 10% and 90% points. Its count includes its share of the bonds, so a formally empty shell has one too.", "Energies are from the Fermi level, and states are counted down to −12 eV, or −17 for Ge 4s and Ge 4p. A shell may have gaps between its marks, so its centre is a mean and needn't be a level. Weight in a distant band can pull a mark far out, and the centre too.", "Densities of states are of both spins, and are converged to about 5%, except beside narrow peaks and in dips. Those at the Fermi level are averaged over about 0.1 eV, so beside a steep edge they take in its tail.", "The rest of the states lies in shells that aren't named, such as most elements' outer s, or in no orbital, as between the atoms. Most metals' empty p shells aren't projected on, so their neighbours' counts and shares take in part of that weight.", "The remaining notes are on the crystal's structure and ground state.", "r²SCAN can give a metal moments that are too large, or that the real one lacks, and can choose the wrong order.", "r²SCAN's large moments on Mn made several metals' volumes over 5% too large in our tests."], "values": {"filled_shells": {"Mn 3d": {"electrons_per_atom": 5.4, "centre_eV": -3.43, "lower_mark_eV": -5.1, "upper_mark_eV": -1.6}, "Pd 4d": {"electrons_per_atom": 9.4, "centre_eV": -3.56, "lower_mark_eV": -5.3, "upper_mark_eV": -1.9}, "Ge 4s": {"electrons_per_atom": 1.5, "centre_eV": -9.25, "lower_mark_eV": -10.6, "upper_mark_eV": -2.3}, "Ge 4p": {"electrons_per_atom": 3.1, "centre_eV": -4.04, "lower_mark_eV": -6.4, "upper_mark_eV": -0.6}}, "states_at_the_fermi_level_per_eV_per_atom": 0.31, "mean_states_per_eV_per_atom_in_ranges_from_the_fermi_level": {"−1.5 to 0 eV": 0.42, "−0.3 to 0 eV": 0.32, "0 to 0.3 eV": 0.38, "0 to 1.5 eV": 0.55}, "shares_at_the_fermi_level_percent": {"Mn 3d": 32, "Pd 4d": 22, "Ge 4p": 15, "Ge 4s": 1, "the rest": 31}, "states_at_the_fermi_level_per_eV_per_atom_of_its_element": {"Mn 3d": 0.24, "Pd 4d": 0.14, "Ge 4s": 0.045, "Ge 4p": 0.56}}, "structure": {"cell": {"a": 13.548, "b": 5.738, "c": 4.596, "beta": 96.75}, "sites": [["Mn", "2a", 0, 0, 0], ["Mn", "4i", 0.1676, 0, 0.6595], ["Mn", "4i", 0.3278, 0, 0.336], ["Pd", "4h", 0, 0.2546, 0.5], ["Pd", "8j", 0.1638, 0.2526, 0.1577], ["Ge", "2b", 0, 0.5, 0]], "relaxed_in": "r²SCAN", "starting_structure": "a calculated one from the Alexandria database"}, "ground_state": {"method": "r²SCAN", "program": "our DFT code", "energy_above_hull_meV_per_atom": 37, "magnetic_order": "ferrimagnetic"}, "notes_on_the_results": {"notes": ["Within 1.5 eV of the Fermi level the density of states, per eV and atom and averaged over about 0.1 eV, is highest (0.82) at the lower end of that range. Within 1.5 eV of the Fermi level it is lowest (0.31) at −0.05 eV."]}, "run_times": {"this_property": ["Our DFT code, r²SCAN single point with density of states (12 atoms, 392 k-points, 2,535-point k-mesh for the density of states, spin-polarised): 6.9 min on 16 vCPUs (Intel Xeon)."]}}